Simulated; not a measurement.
{"formula": "Y4Ni2GaGe4", "space_group": "C2/m", "property": "relaxed structure and formation energy", "method": {"name": "r²SCAN", "program": "dft", "known_error": "On alloys and other crystals with few anions or none in our tests, it missed measured formation enthalpies by 0.05 eV per atom and volumes by 1.5% on average. Its competing phases and elements may have used any of our builds. Put on one zero, their energies agreed within 0.13 meV per atom in nine of ten, but about one magnetic run in fifty ended in another state."}, "notes": ["A learned potential took the relaxation's first steps, and DFT finished it. No distortion of lower symmetry was looked for, except any that an order of spins or orbitals brings, so the crystal may be unstable against one.", "The hull is built from a list of measured and predicted phases of these elements, in the same method. Most of those were relaxed by a learned potential and then loosely by DFT, which in a few left the potential's cell as it was.", "In our tests the cohesive energies of 22 transition metals missed by 0.4 eV per atom on average, and a compound carries its elements' errors in proportion.", "The states at the Fermi level are averaged over about 0.1 eV.", "A label such as Y1 counts that element's sites, in the structure's order.", "Our list of phases has no other structure of this formula, so none was compared."], "structure": {"cell": {"a": 15.323, "b": 4.217, "c": 6.925, "beta": 107.99}, "sites": [["Y", "4i", 0.3485, 0, 0.0589], ["Y", "4i", 0.4088, 0, 0.6132], ["Ni", "4i", 0.2146, 0, 0.6519], ["Ga", "2a", 0, 0, 0], ["Ge", "4i", 0.0629, 0, 0.6662], ["Ge", "4i", 0.2073, 0, 0.2806]], "relaxed_in": "r²SCAN", "before_relaxation": {"source": "a calculated one, made by putting other elements into a structure from the Materials Project or the Crystallography Open Database and relaxing it with the learned potential PET-OMat", "space_group": "C2/m", "cell": {"a": 15.346, "b": 4.245, "c": 6.976, "beta": 108.49}, "sites": [["Y", "4i", 0.3484, 0, 0.0582], ["Y", "4i", 0.4107, 0, 0.6144], ["Ni", "4i", 0.2172, 0, 0.6413], ["Ga", "2a", 0, 0, 0], ["Ge", "4i", 0.0649, 0, 0.6657], ["Ge", "4i", 0.2044, 0, 0.2715]]}}, "values": {"formation_energy_eV_per_atom": -0.843, "energy_above_hull_meV_per_atom": 12, "cohesive_energy_eV_per_atom": 4.86, "band_gap_eV": 0.0, "states_at_fermi_level_per_eV_per_atom": 0.32, "unenhanced_sommerfeld_coefficient_mJ_per_K2_per_mol_of_atoms": 0.75, "density_g_per_cm3": 6.5, "volume_Å3_per_atom": 19.34, "magnetic_order": "none", "dimensions_of_bonding": 3, "is_polar": false, "nearest_neighbours_Å": {"Ni–Ge": 2.36, "Ga–Ge": 2.77, "Y–Ge": 2.88}, "neighbours": {"Y1": "5 Ge (2 at 2.88, 1 at 3.01 and 2 at 3.08 Å), 3 Ni (1 at 2.93 and 2 at 3.25 Å), 2 Ga at 3.25 Å and 5 Y at 3.48 to 3.71 Å", "Y2": "7 Ge at 2.98 to 3.23 Å, 3 Ni (2 at 3.04 and 1 at 3.07 Å), 2 Ga at 3.36 Å and 4 Y at 3.48 to 3.71 Å", "Ni": "4 Ge (1 at 2.36, 2 at 2.40 and 1 at 2.54 Å) and 6 Y at 2.93 to 3.25 Å", "Ga": "4 Ge (2 at 2.77 and 2 at 3.17 Å, the nearest two 180° apart) and 8 Y (4 at 3.25 and 4 at 3.36 Å)", "Ge1": "1 Ni at 2.36 Å, 1 Ge at 2.51 Å, 1 Ga at 2.77 Å and 6 Y (2 at 2.88, 2 at 2.98 and 2 at 3.10 Å)", "Ge2": "3 Ni (2 at 2.40 and 1 at 2.54 Å), 6 Y at 2.99 to 3.23 Å and 1 Ga at 3.17 Å"}, "shortest_distances_of_other_pairs_Å": {"Ni–Ni": 3.38}, "lowest_mixture_of_other_formulas": [{"formula": "YGe", "space_group": "Cmcm", "share_of_atoms": 0.364, "formation_energy_eV_per_atom": -0.977, "structure_is_from": "the Materials Project"}, {"formula": "Y2Ni4GaGe3", "space_group": "P-4m2", "share_of_atoms": 0.303, "formation_energy_eV_per_atom": -0.717, "structure_is_from": "Alexandria"}, {"formula": "Y3Ni2Ge3", "space_group": "Cmcm", "share_of_atoms": 0.242, "formation_energy_eV_per_atom": -0.875, "structure_is_by_analogy": true}, {"formula": "YGa2", "space_group": "P6/mmm", "share_of_atoms": 0.091, "formation_energy_eV_per_atom": -0.773, "structure_is_from": "the Materials Project"}], "energy_above_that_mixture_meV_per_atom": 12}, "notes_on_the_results": {"notes": ["The formation energy is relative to hcp Y (ferromagnetic in r²SCAN, unlike the real metal; the moments lower that metal by about 40 meV per Y atom), ferromagnetic fcc Ni, α-Ga and diamond Ge.", "No lower state came from starting with parallel or opposed spins."]}, "run_times": {"relaxation_and_ground_state": ["The learned potential PET-OMat, first guess at the structure, which DFT may not use (11 atoms): 9 s on 4 vCPUs (AMD EPYC).", "r²SCAN single point, 12 runs: from 10 s (11 atoms, 160 k-points, light settings) to 85 s (22 atoms, 80 k-points, spin-polarised, light settings) on 4 vCPUs, summing to 8.2 min.", "r²SCAN relaxation (11 atoms, 200 k-points, 7 steps): 4 s on one H100 GPU.", "r²SCAN single point with band energies (11 atoms, 225 k-points, bands at 282 k-points): 18 s on 16 vCPUs (AMD EPYC).", "Together these used 38 vCPU-minutes and 4 s of an H100."]}}